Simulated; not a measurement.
{"material": "amorphous SiO₂/largely crystalline HfO₂ with an oxide layer of 50% La and 50% U", "family": "dipole layers between amorphous silica and largely crystalline hafnia", "design": {"dopant": "U", "codopant": "La", "share": 50}, "added_cations_1e14_per_cm2": {"La": 3.63, "U": 3.63}, "method": "Learned potentials made this structure. NEP89 quenched the two films, and PET-MAD relaxed them, and then, with every mass set to 25 u, melted the middle of the stack at 5000 K, held it at 3200 K for 4.5 ps, cooled it to 1400 K in 9 ps and then to 100 K, and relaxed it. r²SCAN at 500 eV (PAW, Γ point, dipole correction) then relaxed it for up to 12 steps, towards 0.12 eV/Å. Atoms tagged 0 stayed where the potentials put them, and those tagged 2 moved as one body. The undoped stacks' and crystalline oxides' values were calculated beforehand in the DFT code, with the same PAW files. A threshold shift is the vacuum step of a blank, which is the same stack with a layer of HfO₂, less this stack's.", "check_against_measurements": "This method missed its check: for six elements, differences between mean shifts were 0.32 V off, where 0.25 was allowed and predicting no change gives 0.44. That supports a large change's direction, and not its size. The other quantities are unchecked. No measured shift was compared for U.", "limits": "There is no silicon channel, gate metal or fixed charge, and the layer was put at the interface by hand. The potentials have no explicit long-range electrostatics. PET-MAD's energies favour large dipoles more than r²SCAN's do, so it probably exaggerates differences between layers. The slab's free faces can set its gap. The melt's height is fixed by an assumed volume for each oxide, which the added thickness mostly repeats.", "note": "This is one small glass. Its step scatters from glass to glass by 0.6 to 1.2 V, depending on the layer, so only the mean of many is a prediction. A state's shares are as the DFT code divides it among the atoms, and another division would give other shares.", "zero_of_the_shifts": "The blank only adds HfO₂ to HfO₂, which should shift nothing, yet its vacuum step lies 0.26 ± 0.05 V from that of the stack with no layer, for an unknown cause. So the zero of these shifts is unsure by about that much, and those from the blank were mostly more negative than the measured ones.", "threshold_shift_of_all_cells_V": {"mean": -0.339, "standard_error": 0.064, "cells": 125, "mean_from_the_stack_with_no_layer": -0.081}, "r2SCAN": {"vacuum_step_hafnia_less_silica_eV": -0.7, "slab_gap_eV": 1.621, "highest_filled_state_shares": {"O": 0.96, "Si": 0.0, "Hf": 0.04, "U": 0.0, "La": 0.0}, "lowest_empty_state_shares": {"O": 0.09, "Si": 0.0, "Hf": 0.0, "U": 0.9, "La": 0.0}, "threshold_shift_V": -0.651, "largest_force_left_eV_per_angstrom": 0.101, "dopants": {"La": {"effective_coordination_number": 5.32, "oxygen_bond_angstrom": 2.447, "share_of_its_oxygens_on_Si": 0.45, "share_of_its_oxygens_on_Hf": 0.45}, "U": {"effective_coordination_number": 5.25, "oxygen_bond_angstrom": 2.061, "share_of_its_oxygens_on_Si": 0.29, "share_of_its_oxygens_on_Hf": 0.48}}, "Si_O_Si_bridges": 39, "oxygens_on_one_Si": 18, "O_O_bonds": 0}, "structure_from_the_learned_potentials": {"cell_angstrom": [10.5, 10.5, 30.0], "elements": "O O O O Si O O Si O Si O Si O O O O O Si Si O O Si Si Si O Si O O O Si O O O Si Si O O O Si O Si O O Si O Si O O Si O O O O O Si O O O O O O Si O Si Si O O O Si O O Si O O Hf O O O O O Hf O Hf Hf O O O Hf Hf O Hf Hf O O Hf Hf O O O O O O O O O Hf O O Hf Hf O O O O O O O Hf O O O Hf Hf Hf O Hf Hf O O O Hf O O O Hf O O O Hf O Hf O Hf O U U U O O La O O O O O O O O La O O O O O O O U La O La", "tags": "11101010110011101010101001111111010100000111000000000001100111001111000111221212221211212222211111112212122121221211212111211122221221122111212211111111111111111111111111", "positions_angstrom": [[1.215, 6.019, 9.013], [7.686, 7.978, 9.928], [6.547, 6.845, 16.123], [5.884, 2.443, 5.582], [6.639, 5.26, 16.358], [0.564, 1.267, 5.497], [8.02, 1.983, 9.959], [8.22, 1.629, 8.382], [9.032, 5.94, 9.076], [4.033, 3.518, 10.279], [4.979, 0.571, 7.348], [3.121, 4.092, 7.765], [9.684, 2.23, 12.213], [0.667, 1.73, 9.969], [0.308, 7.934, 10.009], [8.508, 2.124, 5.343], [1.773, 1.613, 12.441], [9.2, 8.319, 5.96], [1.586, 7.65, 8.973], [8.0, 7.351, 5.354], [5.65, 0.736, 10.024], [5.835, 0.018, 8.601], [6.678, 7.473, 11.195], [1.862, 1.843, 8.86], [3.276, 1.653, 5.714], [4.471, 7.768, 9.17], [1.11, 3.891, 11.478], [3.555, 4.69, 9.23], [10.286, 6.018, 14.085], [1.935, 0.046, 12.874], [10.054, 5.937, 11.433], [5.287, 7.051, 10.364], [7.012, 6.582, 7.631], [10.352, 6.286, 9.907], [3.934, 6.487, 6.252], [2.955, 8.102, 9.688], [9.583, 1.3, 7.579], [5.411, 6.386, 5.558], [4.66, 1.943, 6.532], [0.157, 7.94, 5.31], [6.974, 6.236, 6.029], [5.844, 2.779, 19.168], [3.184, 2.162, 9.823], [2.288, 4.606, 12.369], [1.915, 0.639, 7.768], [9.534, 1.0, 5.976], [1.792, 3.168, 7.897], [2.84, 7.321, 5.393], [8.152, 7.243, 8.591], [7.395, 0.229, 8.194], [2.162, 9.77, 5.507], [4.149, 7.168, 7.694], [7.429, 4.682, 5.711], [3.195, 5.057, 6.477], [1.643, 8.293, 5.89], [6.776, 1.537, 12.23], [2.111, 6.23, 12.265], [9.048, 9.944, 5.708], [7.467, 2.858, 7.624], [7.221, 6.168, 11.971], [5.639, 3.255, 10.392], [8.125, 0.18, 16.132], [4.41, 3.12, 7.621], [1.981, 0.748, 6.122], [6.524, 1.933, 10.706], [0.235, 5.637, 20.241], [5.385, 9.021, 8.775], [2.306, 6.487, 16.015], [7.337, 3.072, 6.016], [9.196, 7.953, 7.562], [1.437, 8.235, 7.487], [0.632, 2.332, 11.525], [1.87, 0.056, 14.523], [0.465, 2.606, 20.94], [2.291, 0.694, 24.262], [0.538, 7.093, 24.686], [2.539, 0.059, 16.945], [2.294, 9.941, 22.678], [1.157, 8.551, 17.503], [5.792, 9.948, 22.674], [9.29, 0.695, 24.26], [5.791, 7.421, 22.875], [7.853, 9.434, 19.214], [5.791, 0.698, 24.258], [9.441, 0.376, 19.063], [5.406, 5.396, 19.529], [5.791, 2.171, 22.868], [8.949, 3.506, 16.723], [7.542, 8.535, 23.158], [7.542, 4.652, 24.631], [5.791, 5.947, 24.263], [0.543, 3.28, 23.16], [4.042, 4.652, 24.634], [7.555, 2.984, 21.086], [5.615, 8.386, 16.903], [9.113, 1.744, 20.507], [10.21, 3.706, 15.112], [3.998, 2.826, 21.104], [2.637, 5.165, 18.921], [9.159, 3.188, 19.021], [0.541, 4.65, 24.631], [9.292, 7.416, 22.865], [2.223, 2.641, 19.116], [7.544, 7.095, 24.685], [7.614, 4.479, 15.285], [7.542, 3.285, 23.157], [2.291, 7.413, 22.872], [9.188, 8.033, 18.997], [4.04, 8.533, 23.162], [9.428, 7.053, 20.678], [7.542, 9.903, 24.633], [0.54, 9.9, 24.628], [7.568, 8.366, 21.05], [2.291, 2.164, 22.87], [6.192, 8.204, 18.91], [4.162, 7.957, 21.018], [4.039, 7.093, 24.69], [7.133, 4.316, 19.567], [9.292, 2.166, 22.87], [2.171, 4.183, 13.921], [4.145, 0.371, 20.321], [0.714, 4.075, 19.252], [4.041, 3.284, 23.16], [2.584, 8.696, 16.033], [8.132, 1.76, 16.541], [0.548, 10.426, 17.774], [2.291, 5.944, 24.263], [5.791, 4.699, 22.676], [4.04, 1.844, 24.686], [4.043, 9.902, 24.635], [2.448, 1.373, 20.681], [7.54, 1.845, 24.683], [9.289, 9.944, 22.675], [1.522, 10.452, 19.615], [5.617, 1.555, 20.751], [9.292, 4.693, 22.674], [0.541, 1.842, 24.689], [7.686, 5.87, 20.654], [5.885, 7.096, 20.566], [0.468, 8.263, 21.107], [9.291, 5.946, 24.257], [2.43, 3.838, 16.556], [0.542, 8.53, 23.157], [2.293, 4.692, 22.679], [0.527, 7.56, 12.705], [1.091, 5.134, 15.527], [3.928, 3.835, 18.256], [0.014, 4.715, 17.446], [1.588, 8.081, 14.261], [5.276, 10.298, 13.383], [3.678, 4.07, 11.755], [9.592, 10.082, 16.379], [5.187, 4.693, 16.724], [7.572, 10.469, 14.623], [4.548, 9.118, 15.351], [3.992, 1.718, 14.678], [7.364, 0.524, 20.435], [3.809, 8.054, 17.599], [8.612, 4.701, 12.967], [9.26, 8.206, 12.905], [6.557, 8.826, 12.086], [0.759, 1.801, 16.726], [3.31, 9.923, 12.39], [7.626, 4.859, 17.659], [4.161, 2.222, 17.324], [0.604, 9.822, 12.284], [2.467, 1.789, 15.719], [8.711, 0.003, 12.576], [7.099, 9.891, 17.214], [2.289, 8.094, 19.654]]}, "structure_after_r2SCAN": {"cell_angstrom": [10.5, 10.5, 30.0], "elements": "O O O O Si O O Si O Si O Si O O O O O Si Si O O Si Si Si O Si O O O Si O O O Si Si O O O Si O Si O O Si O Si O O Si O O O O O Si O O O O O O Si O Si Si O O O Si O O Si O O Hf O O O O O Hf O Hf Hf O O O Hf Hf O Hf Hf O O Hf Hf O O O O O O O O O Hf O O Hf Hf O O O O O O O Hf O O O Hf Hf Hf O Hf Hf O O O Hf O O O Hf O O O Hf O Hf O Hf O U U U O O La O O O O O O O O La O O O O O O O U La O La", "tags": "11101010110011101010101001111111010100000111000000000001100111001111000111221212221211212222211111112212122121221211212111211122221221122111212211111111111111111111111111", "positions_angstrom": [[1.219, 6.005, 8.977], [7.696, 7.984, 9.925], [6.528, 6.73, 16.018], [5.884, 2.443, 5.582], [6.671, 5.147, 16.248], [0.564, 1.267, 5.497], [8.024, 1.971, 9.962], [8.22, 1.629, 8.382], [9.03, 5.929, 9.05], [4.049, 3.521, 10.252], [4.979, 0.571, 7.348], [3.121, 4.092, 7.765], [9.677, 2.288, 12.164], [0.659, 1.721, 9.955], [0.301, 7.906, 9.998], [8.508, 2.124, 5.343], [1.734, 1.613, 12.43], [9.2, 8.319, 5.96], [1.589, 7.636, 8.966], [8.0, 7.351, 5.354], [5.65, 0.738, 10.024], [5.835, 0.018, 8.601], [6.679, 7.485, 11.184], [1.862, 1.843, 8.86], [3.276, 1.653, 5.714], [4.468, 7.77, 9.169], [1.165, 3.89, 11.396], [3.563, 4.7, 9.219], [10.271, 6.015, 14.04], [1.92, 0.05, 12.861], [10.06, 5.884, 11.397], [5.29, 7.054, 10.358], [7.012, 6.582, 7.631], [10.356, 6.257, 9.875], [3.934, 6.487, 6.252], [2.952, 8.099, 9.682], [9.583, 1.3, 7.579], [5.411, 6.386, 5.558], [4.66, 1.943, 6.532], [0.157, 7.94, 5.31], [6.974, 6.236, 6.029], [5.869, 2.781, 19.025], [3.188, 2.165, 9.819], [2.317, 4.659, 12.269], [1.915, 0.639, 7.768], [9.534, 1.0, 5.976], [1.792, 3.168, 7.897], [2.84, 7.321, 5.393], [8.152, 7.243, 8.591], [7.395, 0.229, 8.194], [2.162, 9.77, 5.507], [4.149, 7.168, 7.694], [7.429, 4.682, 5.711], [3.195, 5.057, 6.477], [1.643, 8.293, 5.89], [6.764, 1.57, 12.222], [2.127, 6.272, 12.118], [9.048, 9.944, 5.708], [7.467, 2.858, 7.624], [7.211, 6.176, 11.953], [5.658, 3.264, 10.34], [8.158, 0.1, 16.036], [4.41, 3.12, 7.621], [1.981, 0.748, 6.122], [6.518, 1.94, 10.69], [0.287, 5.732, 20.055], [5.38, 9.024, 8.774], [2.402, 6.393, 15.958], [7.337, 3.072, 6.016], [9.196, 7.953, 7.562], [1.437, 8.235, 7.487], [0.636, 2.356, 11.496], [1.816, 0.043, 14.503], [0.456, 2.677, 20.826], [2.297, 0.79, 24.12], [0.544, 7.188, 24.544], [2.535, -0.055, 16.923], [2.3, 10.036, 22.535], [1.186, 8.414, 17.46], [5.798, 10.044, 22.532], [9.296, 0.791, 24.118], [5.797, 7.516, 22.733], [7.83, 9.449, 19.098], [5.797, 0.793, 24.116], [9.438, 0.355, 19.001], [5.408, 5.374, 19.399], [5.797, 2.266, 22.726], [9.02, 3.403, 16.648], [7.548, 8.63, 23.016], [7.548, 4.748, 24.489], [5.797, 6.043, 24.12], [0.549, 3.376, 23.018], [4.048, 4.747, 24.492], [7.565, 3.014, 20.955], [5.637, 8.291, 16.814], [9.12, 1.738, 20.411], [10.301, 3.63, 15.039], [4.033, 2.887, 20.954], [2.612, 5.155, 18.813], [9.174, 3.164, 18.899], [0.547, 4.746, 24.489], [9.298, 7.512, 22.723], [2.262, 2.651, 19.045], [7.55, 7.19, 24.542], [7.645, 4.369, 15.175], [7.548, 3.38, 23.015], [2.297, 7.509, 22.729], [9.193, 8.076, 18.88], [4.046, 8.628, 23.019], [9.422, 7.096, 20.564], [7.548, 9.998, 24.49], [0.546, 9.995, 24.486], [7.564, 8.396, 20.922], [2.297, 2.259, 22.728], [6.214, 8.152, 18.797], [4.152, 7.928, 20.864], [4.045, 7.189, 24.548], [7.175, 4.32, 19.432], [9.298, 2.262, 22.728], [2.193, 4.288, 13.833], [4.176, 0.404, 20.231], [0.738, 4.068, 19.184], [4.047, 3.379, 23.017], [2.613, 8.576, 16.006], [8.164, 1.687, 16.422], [0.533, 10.295, 17.768], [2.297, 6.039, 24.121], [5.797, 4.794, 22.534], [4.047, 1.939, 24.544], [4.049, 9.997, 24.493], [2.464, 1.307, 20.604], [7.546, 1.94, 24.541], [9.295, 10.039, 22.532], [1.51, 10.454, 19.566], [5.635, 1.584, 20.666], [9.298, 4.789, 22.531], [0.547, 1.937, 24.547], [7.706, 5.884, 20.491], [5.888, 7.09, 20.464], [0.468, 8.294, 20.974], [9.297, 6.042, 24.115], [2.479, 3.78, 16.457], [0.548, 8.625, 23.015], [2.3, 4.788, 22.536], [0.513, 7.536, 12.673], [1.126, 5.099, 15.466], [3.98, 3.78, 18.239], [0.068, 4.675, 17.347], [1.607, 8.017, 14.219], [5.258, 10.318, 13.383], [3.721, 4.08, 11.73], [9.596, 9.97, 16.336], [5.242, 4.53, 16.648], [7.646, 10.416, 14.506], [4.551, 9.049, 15.29], [3.942, 1.658, 14.654], [7.358, 0.555, 20.309], [3.845, 7.925, 17.522], [8.576, 4.65, 12.902], [9.245, 8.166, 12.828], [6.566, 8.857, 12.049], [0.728, 1.716, 16.825], [3.304, 9.953, 12.372], [7.69, 4.801, 17.53], [4.107, 2.105, 17.305], [0.597, 9.788, 12.277], [2.467, 1.69, 15.784], [8.7, -0.016, 12.439], [7.087, 9.843, 17.088], [2.239, 7.712, 19.56]]}, "run_times": ["melt and quench of 2 cells with the learned potential PET-MAD, 64 runs (170 atoms): 2,102 to 7,234 s each on 4 vCPUs (AMD EPYC, Intel Xeon).", "r²SCAN relaxation, 128 runs (170 atoms): 391 to 4,549 s each on 16 vCPUs (AMD EPYC, Intel Xeon).", "HSE06 single point, 4 runs (170 atoms): 601 to 2,364 s each on 16 vCPUs (AMD EPYC, Intel Xeon)."]}